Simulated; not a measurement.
{"formula": "Sr2NiPt3Al4", "space_group": "P-4m2", "property": "orbital make-up of the electronic states", "method": {"name": "r²SCAN, with Löwdin's projections of the states", "program": "our DFT code", "known_error": "In our tests on 61 crystals, our DFT code and VASP agreed within 0.05 eV on a centre and 1 point on a share nine times in ten, but another choice of orbitals often changes a share by 10 to 60% of itself, and typically moves a centre by 0.1 eV, or by 0.3 for an early metal's d and 0.7 for a metal's p."}, "notes": ["Our DFT code projects the states on free atoms' orbitals, made orthogonal by Löwdin's method, and our own script averages over energy, so counts and shares are approximate.", "A shell's centre is the mean energy of the middle 80% of its filled states, over all its element's atoms, and its marks are the means around their 10% and 90% points. Its count includes its share of the bonds, so a formally empty shell has one too.", "Energies are from the Fermi level, and states are counted down to −12 eV, or −17 for Al 3p. A shell may have gaps between its marks, so its centre is a mean and needn't be a level. Weight in a distant band can pull a mark far out, and the centre too.", "Densities of states are of both spins, and are converged to about 5%, except beside narrow peaks and in dips. Those at the Fermi level are averaged over about 0.1 eV, so beside a steep edge they take in its tail.", "The rest of the states lies in shells that aren't named, such as most elements' outer s, or in no orbital, as between the atoms. Most metals' empty p shells aren't projected on, so their neighbours' counts and shares take in part of that weight.", "The empty d shell of Sr is projected on for the shares, and not for the counts.", "The d shell of Sr is wide enough to take in part of the neighbours' states, so its weight at the Fermi level can be too high.", "These states are calculated without spin–orbit coupling, which would split Pt 5d."], "structure": {"cell": {"a": 4.36, "c": 10.163}, "sites": [["Sr", "2g", 0, 0.5, 0.2412], ["Ni", "1a", 0, 0, 0], ["Pt", "1b", 0.5, 0.5, 0], ["Pt", "2g", 0, 0.5, 0.6318], ["Al", "1c", 0.5, 0.5, 0.5], ["Al", "1d", 0, 0, 0.5], ["Al", "2g", 0, 0.5, 0.8855]], "relaxed_in": "r²SCAN", "starting_structure": "a calculated one from the Alexandria database"}, "values": {"filled_shells": {"Ni 3d": {"electrons_per_atom": 9.0, "centre_eV": -1.77, "lower_mark_eV": -2.6, "upper_mark_eV": -1.0}, "Pt 5d": {"electrons_per_atom": 9.2, "centre_eV": -3.86, "lower_mark_eV": -5.1, "upper_mark_eV": -2.6}, "Al 3p": {"electrons_per_atom": 2.3, "centre_eV": -3.22, "lower_mark_eV": -6.4, "upper_mark_eV": -0.4}}, "states_at_the_fermi_level_per_eV_per_atom": 0.49, "mean_states_per_eV_per_atom_in_ranges_from_the_fermi_level": {"−1.5 to 0 eV": 0.43, "−0.3 to 0 eV": 0.51, "0 to 0.3 eV": 0.54, "0 to 1.5 eV": 0.47}, "shares_at_the_fermi_level_percent": {"Al 3p": 38, "Sr 4d": 16, "Pt 5d": 16, "Ni 3d": 13, "the rest": 17}, "states_at_the_fermi_level_per_eV_per_atom_of_its_element": {"Sr 4d": 0.41, "Ni 3d": 0.63, "Pt 5d": 0.26, "Al 3p": 0.47}}, "ground_state": {"method": "r²SCAN", "program": "our DFT code", "energy_above_hull_meV_per_atom": 52, "magnetic_order": "none"}, "notes_on_the_results": {"notes": ["Within 1.5 eV of the Fermi level the density of states, per eV and atom and averaged over about 0.1 eV, is highest (0.80) at the lower end of that range. Within 1.5 eV of the Fermi level it is lowest (0.34) at −1.10 eV."]}, "run_times": {"this_property": ["Our DFT code, r²SCAN single point with density of states, 2 runs (10 atoms, 256 k-points, 1,575-point k-mesh for the density of states): 24 to 28 s each on 16 vCPUs (AMD EPYC).", "Of these, the runs added for the analysis of the shells (methods run: r²SCAN) used 6.4 vCPU-minutes.", "Of these, the runs added for the analysis of the Fermi level (methods run: r²SCAN) used 7.5 vCPU-minutes.", "A calculation may also rest on runs that weren't added for it."]}}